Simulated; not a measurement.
{"material": "amorphous SiO₂/largely crystalline HfO₂ with an oxide layer of 75% Ti and 25% Lu", "family": "dipole layers between amorphous silica and largely crystalline hafnia", "design": {"dopant": "Ti", "codopant": "Lu", "share": 25}, "added_cations_1e14_per_cm2": {"Lu": 1.81, "Ti": 5.44}, "method": "Learned potentials made this structure. NEP89 quenched the two films, and PET-MAD relaxed them, and then, with every mass set to 25 u, melted the middle of the stack at 5000 K, held it at 3200 K for 4.5 ps, cooled it to 1400 K in 9 ps and then to 100 K, and relaxed it. r²SCAN at 500 eV (PAW, Γ point, dipole correction) then relaxed it for up to 12 steps, towards 0.12 eV/Å. Atoms tagged 0 stayed where the potentials put them, and those tagged 2 moved as one body. The undoped stacks' and crystalline oxides' values were calculated beforehand in the DFT code, with the same PAW files. A threshold shift is the vacuum step of a blank, which is the same stack with a layer of HfO₂, less this stack's.", "check_against_measurements": "This method missed its check: for six elements, differences between mean shifts were 0.32 V off, where 0.25 was allowed and predicting no change gives 0.44. That supports a large change's direction, and not its size. The other quantities are unchecked. No measured shift was compared for Lu. Measured with Ti alone, in other stacks: about +0.25 V for 1 nm of its oxide (Maeng et al., Applied Physics Letters 96, 082905, 2010).", "limits": "There is no silicon channel, gate metal or fixed charge, and the layer was put at the interface by hand. The potentials have no explicit long-range electrostatics. PET-MAD's energies favour large dipoles more than r²SCAN's do, so it probably exaggerates differences between layers. The slab's free faces can set its gap. The melt's height is fixed by an assumed volume for each oxide, which the added thickness mostly repeats.", "note": "This is one small glass. Its step scatters from glass to glass by 0.6 to 1.2 V, depending on the layer, so only the mean of many is a prediction. A state's shares are as the DFT code divides it among the atoms, and another division would give other shares.", "zero_of_the_shifts": "The blank only adds HfO₂ to HfO₂, which should shift nothing, yet its vacuum step lies 0.26 ± 0.05 V from that of the stack with no layer, for an unknown cause. So the zero of these shifts is unsure by about that much, and those from the blank were mostly more negative than the measured ones. This layer's mean shift is negative from the blank and positive from the stack with no layer, so the calculation doesn't show which way it moves a threshold.", "threshold_shift_of_all_cells_V": {"mean": -0.099, "standard_error": 0.064, "cells": 126, "mean_from_the_stack_with_no_layer": 0.167}, "r2SCAN": {"vacuum_step_hafnia_less_silica_eV": -1.583, "slab_gap_eV": 3.199, "highest_filled_state_shares": {"O": 0.93, "Si": 0.0, "Hf": 0.03, "Ti": 0.02, "Lu": 0.02}, "lowest_empty_state_shares": {"O": 0.22, "Si": 0.0, "Hf": 0.08, "Ti": 0.7, "Lu": 0.0}, "threshold_shift_V": 0.615, "largest_force_left_eV_per_angstrom": 0.096, "dopants": {"Lu": {"effective_coordination_number": 5.74, "oxygen_bond_angstrom": 2.225, "share_of_its_oxygens_on_Si": 0.25, "share_of_its_oxygens_on_Hf": 0.75}, "Ti": {"effective_coordination_number": 3.93, "oxygen_bond_angstrom": 1.848, "share_of_its_oxygens_on_Si": 0.32, "share_of_its_oxygens_on_Hf": 0.64}}, "Si_O_Si_bridges": 42, "oxygens_on_one_Si": 12, "O_O_bonds": 0}, "structure_from_the_learned_potentials": {"cell_angstrom": [10.5, 10.5, 29.0], "elements": "O O O Si O O Si O O Si Si Si O O Si Si O Si O Si O Si Si Si O O Si O Si O O O Si Si O O Si O O Si O O Si O O O O O O O O O O Si O Si Si O O Si O O O O O O O O Si O O O O Hf Hf O O O O O O O O Hf Hf O O Hf O O O Hf O O O O Hf Hf O O O O Hf O Hf O O O Hf O Hf Hf O O O O O Hf Hf Hf O O O Hf Hf O O Hf O Hf O O O Hf O Hf O O O O Hf O Hf O Ti O O O Ti Ti O O O Ti O Lu O Lu O O O O O Ti Ti O O", "tags": "01101111001111000100001000001101110101111011110100001100111001111000101021211221222121121211111111222211122221221211122112212211122222112112221111111111111111111111111", "positions_angstrom": [[9.99, 1.163, 5.41], [3.748, 2.37, 10.98], [3.866, 9.646, 15.145], [6.334, 0.602, 7.2], [10.124, 8.265, 9.378], [6.959, 6.556, 12.544], [7.086, 3.031, 11.299], [0.378, 9.584, 11.32], [8.33, 4.993, 7.903], [7.31, 4.896, 9.167], [0.164, 1.44, 9.173], [4.431, 8.782, 9.91], [8.124, 9.577, 10.732], [0.665, 2.162, 10.514], [10.016, 8.405, 7.791], [2.273, 7.023, 7.02], [2.165, 5.665, 6.122], [8.22, 6.315, 11.554], [5.89, 4.426, 8.486], [10.462, 2.546, 6.199], [2.137, 4.033, 8.192], [7.879, 7.685, 5.977], [4.143, 3.845, 11.541], [8.198, 4.75, 6.286], [9.816, 9.944, 7.29], [5.176, 10.099, 6.648], [4.969, 8.501, 6.87], [7.59, 0.715, 6.182], [8.755, 0.864, 14.169], [7.508, 6.21, 10.081], [8.616, 7.689, 7.414], [1.571, 1.147, 13.912], [0.378, 4.851, 11.971], [9.542, 8.799, 10.796], [2.608, 6.528, 8.545], [7.881, 3.647, 10.037], [9.007, 10.452, 5.965], [0.769, 5.763, 13.274], [3.523, 4.886, 10.454], [7.742, 0.441, 9.938], [2.432, 0.324, 11.494], [3.49, 7.952, 6.426], [5.642, 7.555, 12.59], [9.223, 7.568, 11.75], [9.156, 1.015, 9.515], [4.731, 0.763, 12.814], [8.546, 9.016, 5.213], [9.267, 5.1, 11.818], [6.987, 0.029, 8.565], [0.841, 7.789, 7.069], [8.214, 6.169, 5.443], [1.482, 3.083, 5.839], [5.171, 7.959, 11.086], [4.02, 0.839, 11.413], [6.249, 7.796, 6.132], [5.566, 3.624, 7.087], [2.3, 5.145, 9.422], [5.988, 8.796, 13.589], [1.22, 0.155, 9.06], [2.477, 4.132, 6.607], [10.492, 2.224, 7.782], [7.697, 3.358, 12.742], [4.657, 10.384, 10.231], [2.778, 8.695, 10.02], [5.734, 3.916, 11.335], [5.664, 2.043, 7.4], [4.088, 3.887, 6.459], [4.992, 8.235, 8.459], [1.711, 9.852, 10.384], [6.736, 4.058, 6.039], [1.032, 5.174, 10.495], [9.41, 3.754, 5.856], [3.553, 0.386, 21.773], [5.305, 0.759, 14.733], [2.14, 5.643, 22.258], [3.742, 1.819, 15.304], [2.123, 9.455, 20.146], [8.761, 2.144, 23.738], [8.763, 9.14, 23.739], [4.58, 5.671, 19.754], [1.025, 0.393, 21.973], [6.276, 3.894, 21.973], [0.703, 9.144, 23.785], [7.551, 3.343, 14.672], [10.057, 0.392, 23.365], [1.051, 7.411, 18.201], [2.194, 4.588, 18.892], [2.141, 9.143, 22.258], [8.955, 9.944, 14.823], [8.762, 5.644, 23.74], [8.601, 5.054, 15.155], [0.599, 5.454, 18.105], [4.768, 8.956, 19.672], [2.748, 10.406, 17.83], [9.916, 5.713, 19.797], [10.44, 0.623, 19.106], [3.649, 0.176, 19.611], [2.323, 0.377, 15.754], [8.804, 7.387, 21.78], [3.511, 9.141, 23.731], [8.805, 0.388, 21.782], [0.703, 2.144, 23.786], [8.582, 0.27, 19.606], [7.386, 5.705, 20.223], [9.196, 8.646, 16.249], [6.277, 0.395, 21.972], [3.552, 3.89, 21.775], [1.024, 3.893, 21.97], [4.804, 7.393, 23.36], [9.945, 3.594, 18.327], [7.393, 9.144, 22.266], [2.139, 2.144, 22.257], [4.936, 2.162, 18.817], [5.951, 2.143, 23.786], [6.264, 2.296, 16.061], [7.165, 4.04, 17.99], [7.743, 2.184, 20.122], [4.804, 0.392, 23.358], [10.057, 3.892, 23.364], [3.726, 3.718, 19.648], [2.68, 2.052, 20.162], [1.026, 7.392, 21.972], [6.278, 7.394, 21.975], [8.552, 4.074, 19.638], [4.804, 3.893, 23.359], [5.951, 5.642, 23.787], [9.304, 8.977, 18.354], [7.044, 6.036, 16.631], [9.183, 2.123, 15.206], [7.391, 2.144, 22.265], [3.51, 2.141, 23.728], [3.512, 5.644, 23.73], [0.704, 5.642, 23.784], [10.057, 7.392, 23.364], [10.43, 7.486, 15.329], [8.552, 7.267, 19.409], [3.554, 7.389, 21.773], [0.494, 10.053, 16.552], [7.619, 9.056, 20.203], [8.802, 3.891, 21.782], [7.392, 5.644, 22.267], [5.951, 9.145, 23.786], [1.0, 9.372, 18.453], [0.679, 4.866, 16.096], [10.301, 5.797, 14.86], [6.131, 9.979, 16.14], [7.963, 1.083, 17.852], [8.915, 6.442, 17.542], [6.545, 2.309, 17.824], [4.513, 5.415, 14.606], [0.799, 3.406, 12.704], [7.19, 1.236, 13.981], [6.928, 1.456, 10.909], [5.418, 7.248, 19.867], [9.559, 1.061, 12.771], [10.159, 1.804, 17.192], [1.509, 2.141, 16.409], [2.164, 3.314, 14.728], [6.138, 4.704, 15.19], [3.233, 4.902, 15.598], [7.466, 7.745, 15.718], [3.799, 4.072, 13.127], [6.602, 7.18, 18.432], [0.744, 1.54, 12.323], [5.501, 8.515, 15.375], [5.14, 6.808, 16.062], [4.446, 6.779, 13.349]]}, "structure_after_r2SCAN": {"cell_angstrom": [10.5, 10.5, 29.0], "elements": "O O O Si O O Si O O Si Si Si O O Si Si O Si O Si O Si Si Si O O Si O Si O O O Si Si O O Si O O Si O O Si O O O O O O O O O O Si O Si Si O O Si O O O O O O O O Si O O O O Hf Hf O O O O O O O O Hf Hf O O Hf O O O Hf O O O O Hf Hf O O O O Hf O Hf O O O Hf O Hf Hf O O O O O Hf Hf Hf O O O Hf Hf O O Hf O Hf O O O Hf O Hf O O O O Hf O Hf O Ti O O O Ti Ti O O O Ti O Lu O Lu O O O O O Ti Ti O O", "tags": "01101111001111000100001000001101110101111011110100001100111001111000101021211221222121121211111111222211122221221211122112212211122222112112221111111111111111111111111", "positions_angstrom": [[9.99, 1.163, 5.41], [3.722, 2.407, 10.886], [3.928, 9.586, 14.954], [6.334, 0.602, 7.2], [10.124, 8.237, 9.374], [6.957, 6.56, 12.524], [7.091, 3.005, 11.236], [0.401, 9.548, 11.305], [8.33, 4.993, 7.903], [7.31, 4.896, 9.167], [0.187, 1.415, 9.143], [4.426, 8.796, 9.885], [8.138, 9.552, 10.718], [0.731, 2.196, 10.427], [10.016, 8.405, 7.791], [2.273, 7.023, 7.02], [2.165, 5.665, 6.122], [8.228, 6.316, 11.552], [5.89, 4.426, 8.486], [10.462, 2.546, 6.199], [2.137, 4.033, 8.192], [7.879, 7.685, 5.977], [4.154, 3.86, 11.476], [8.198, 4.75, 6.286], [9.816, 9.944, 7.29], [5.176, 10.099, 6.648], [4.969, 8.501, 6.87], [7.59, 0.715, 6.182], [8.8, 0.806, 13.973], [7.522, 6.205, 10.081], [8.616, 7.689, 7.414], [1.577, 1.146, 13.786], [0.397, 4.857, 11.883], [9.554, 8.776, 10.793], [2.608, 6.528, 8.545], [7.904, 3.634, 9.996], [9.007, 10.452, 5.965], [0.892, 5.811, 13.102], [3.523, 4.929, 10.434], [7.77, 0.417, 9.922], [2.436, 0.338, 11.425], [3.49, 7.952, 6.426], [5.675, 7.6, 12.546], [9.24, 7.559, 11.763], [9.194, 0.984, 9.522], [4.761, 0.789, 12.664], [8.546, 9.016, 5.213], [9.279, 5.103, 11.825], [6.987, 0.029, 8.565], [0.841, 7.789, 7.069], [8.214, 6.169, 5.443], [1.482, 3.083, 5.839], [5.201, 8.004, 11.053], [4.006, 0.873, 11.293], [6.249, 7.796, 6.132], [5.566, 3.624, 7.087], [2.304, 5.148, 9.394], [6.069, 8.869, 13.491], [1.222, 0.118, 9.033], [2.477, 4.132, 6.607], [10.492, 2.224, 7.782], [7.728, 3.334, 12.66], [4.622, 10.413, 10.11], [2.782, 8.662, 10.03], [5.746, 3.899, 11.277], [5.664, 2.043, 7.4], [4.088, 3.887, 6.459], [4.992, 8.235, 8.459], [1.715, 9.824, 10.36], [6.736, 4.058, 6.039], [1.0, 5.155, 10.399], [9.41, 3.754, 5.856], [3.641, 0.278, 21.476], [5.364, 0.665, 14.564], [2.228, 5.534, 21.961], [3.813, 1.749, 15.114], [2.222, 9.356, 19.87], [8.849, 2.036, 23.441], [8.851, 9.032, 23.442], [4.684, 5.558, 19.483], [1.113, 0.285, 21.676], [6.364, 3.786, 21.676], [0.791, 9.035, 23.488], [7.603, 3.269, 14.568], [10.145, 0.284, 23.068], [1.146, 7.326, 17.932], [2.244, 4.551, 18.755], [2.229, 9.034, 21.961], [9.016, 9.862, 14.561], [8.85, 5.536, 23.443], [8.667, 4.97, 15.0], [0.69, 5.381, 17.852], [4.856, 8.859, 19.416], [2.848, 10.288, 17.571], [10.008, 5.619, 19.536], [10.528, 0.521, 18.874], [3.757, 0.096, 19.329], [2.396, 0.323, 15.545], [8.892, 7.279, 21.484], [3.599, 9.032, 23.434], [8.893, 0.28, 21.485], [0.791, 2.035, 23.489], [8.672, 0.152, 19.323], [7.484, 5.586, 19.937], [9.27, 8.601, 16.016], [6.365, 0.287, 21.676], [3.64, 3.782, 21.478], [1.112, 3.784, 21.673], [4.892, 7.284, 23.063], [10.041, 3.526, 18.043], [7.481, 9.036, 21.969], [2.227, 2.035, 21.96], [5.03, 1.996, 18.601], [6.039, 2.035, 23.489], [6.291, 2.212, 15.888], [7.269, 3.924, 17.729], [7.816, 2.08, 19.817], [4.892, 0.284, 23.061], [10.145, 3.784, 23.067], [3.802, 3.619, 19.367], [2.754, 1.956, 19.87], [1.114, 7.284, 21.675], [6.366, 7.286, 21.678], [8.655, 3.977, 19.358], [4.892, 3.784, 23.062], [6.039, 5.534, 23.49], [9.408, 8.884, 18.123], [7.154, 5.968, 16.407], [9.254, 2.033, 15.027], [7.479, 2.036, 21.968], [3.598, 2.033, 23.431], [3.6, 5.536, 23.433], [0.792, 5.533, 23.488], [10.145, 7.284, 23.067], [10.495, 7.434, 15.115], [8.649, 7.174, 19.158], [3.642, 7.28, 21.476], [0.552, 9.996, 16.313], [7.694, 8.947, 19.921], [8.89, 3.783, 21.485], [7.48, 5.535, 21.97], [6.039, 9.037, 23.489], [1.106, 9.278, 18.197], [0.781, 4.801, 15.83], [10.351, 5.752, 14.635], [6.155, 9.903, 16.058], [8.067, 0.954, 17.569], [9.03, 6.366, 17.299], [6.645, 2.182, 17.633], [4.569, 5.425, 14.558], [0.792, 3.427, 12.651], [7.237, 1.174, 13.829], [6.928, 1.437, 10.854], [5.503, 7.152, 19.596], [9.571, 1.063, 12.568], [10.251, 1.701, 16.974], [1.631, 2.079, 16.297], [2.24, 3.306, 14.633], [6.194, 4.658, 15.014], [3.363, 4.811, 15.598], [7.532, 7.684, 15.507], [3.812, 4.104, 13.052], [6.717, 7.096, 18.195], [0.764, 1.576, 12.216], [5.555, 8.453, 15.262], [5.214, 6.739, 15.971], [4.48, 6.87, 13.354]]}, "run_times": ["melt and quench of 2 cells with the learned potential PET-MAD, 64 runs (167 atoms): 2,076 to 5,847 s each on 4 vCPUs (AMD EPYC, Intel Xeon).", "r²SCAN relaxation, 128 runs (167 atoms): 122 to 1,165 s each on 16 vCPUs (AMD EPYC, Intel Xeon).", "HSE06 single point, 4 runs (167 atoms): 754 to 1,381 s each on 16 vCPUs (Intel Xeon)."]}